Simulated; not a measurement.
{"series": "WO2Cl2* + SiH3* → WO2Cl* + SiH3Cl*, on the clean faces of conductors", "what_changes": "the face", "about": "These values are gathered from the members' own records, and the series may have further members that aren't given here. A pair of members is compared in the methods that have both. The methods disagree on it if two put it in opposite orders, each by more than any stated margin, and it's otherwise too close to tell if one is within that margin. Signs are counted likewise. A percentage is null where the mean size is within the margin. Agreement between methods doesn't show that they're right.", "quantities": [{"quantity": "the reaction's energy, in eV", "methods_and_checks": ["Plane-wave PAW DFT. rev-vdW-DF2 made the structures and vibrations, from starts that learned potentials proposed, and r²SCAN+rVV10, optB88-vdW and RPBE are single points on those structures. optB88-vdW is close kin to rev-vdW-DF2, so their agreement shows little, and RPBE has no dispersion, so it binds large fragments too weakly. A star marks what is adsorbed. Each fragment is alone in its cell on a clean face, where a film that grows is crowded and rough. Energies are electronic, with no zero-point energy unless they say so. Against 9 binding energies of H, O and small molecules on Ru, Rh and Ir, derived from measurements, the mean absolute error was 0.33 eV (29% of the mean size) in rev-vdW-DF2, 0.49 (43%) in r²SCAN+rVV10, 0.33 (29%) in optB88-vdW and 0.29 (25%) in RPBE. In rev-vdW-DF2, all of them were too strong. RPBE's error is mostly that of NH₃ and two alkanes, which it binds too weakly or not at all. In rev-vdW-DF2, 7 differences between them of over 0.2 eV (0.61 on average) were 25% off, and 100% had the right sign. So rev-vdW-DF2 missed our pass mark (0.2 eV and 25%, with differences under 50% off and 85% right in sign). Trends between faces are barely tested. No measured case had a halogen, a precursor or a large ligand, or was on Mo or a compound. In all 26 whole reactions that were checked against tabulated enthalpies (of metal halides, carbonyls and RuO₄), all four methods put the way from the gaseous precursor to the film too far uphill, by a mean 1.6 to 1.9 eV a molecule (47% to 57% of the mean size). Their spread doesn't show this error, and how it's shared among the steps is unknown."], "members": [{"member": "W(110)", "note": "WO2Cl2* has a pose 0.30 eV lower in rev-vdW-DF2 that counts as broken, though its W–Cl distance is only 3.27 Å, so its energy depends on where a bond is taken to end.", "rev-vdW-DF2": 0.14, "r²SCAN+rVV10": 0.08, "optB88-vdW": 0.2, "RPBE": -0.23}, {"member": "tetragonal WSi₂(112)", "note": "SiH3Cl* is taken as it lands from the gas, with no full bond from its Si to the slab. A form with one may be much lower, and may be the one in which it lands on another face.", "rev-vdW-DF2": 0.43, "r²SCAN+rVV10": 0.4, "optB88-vdW": 0.49, "RPBE": 0.23}], "agreement": {"margin": 0.05, "all methods but RPBE": {"on_each_member's_sign": {"agree": 2, "disagree": 0}, "on_each_pair's_order": {"agree": 1, "disagree": 0}}, "all methods": {"on_each_member's_sign": {"agree": 1, "disagree": 1}, "on_each_pair's_order": {"agree": 1, "disagree": 0}}, "r²SCAN+rVV10 against rev-vdW-DF2": {"on_each_member's_sign": {"agree": 2, "disagree": 0}, "on_each_pair's_order": {"agree": 1, "disagree": 0}, "mean_difference": -0.045, "mean_absolute_difference_as_percent_of_the_mean_size": 15.8, "mean_absolute_difference_in_changes_between_members_as_percent_of_their_mean_size": 10.3}, "optB88-vdW against rev-vdW-DF2": {"on_each_member's_sign": {"agree": 2, "disagree": 0}, "on_each_pair's_order": {"agree": 1, "disagree": 0}, "mean_difference": 0.06, "mean_absolute_difference_as_percent_of_the_mean_size": 21.1, "mean_absolute_difference_in_changes_between_members_as_percent_of_their_mean_size": 0.0}, "RPBE against rev-vdW-DF2": {"on_each_member's_sign": {"agree": 1, "disagree": 1}, "on_each_pair's_order": {"agree": 1, "disagree": 0}, "mean_difference": -0.285, "mean_absolute_difference_as_percent_of_the_mean_size": 100.0, "mean_absolute_difference_in_changes_between_members_as_percent_of_their_mean_size": 58.6}}}, {"quantity": "the barrier, as the rise from the reactants to the highest of them, the top and the products, in eV", "methods_and_checks": ["Plane-wave PAW DFT. rev-vdW-DF2 made the structures and vibrations, from starts that learned potentials proposed, and r²SCAN+rVV10, optB88-vdW and RPBE are single points on those structures. optB88-vdW is close kin to rev-vdW-DF2, so their agreement shows little, and RPBE has no dispersion, so it binds large fragments too weakly. A star marks what is adsorbed. Each fragment is alone in its cell on a clean face, where a film that grows is crowded and rough. Energies are electronic, with no zero-point energy unless they say so. Against 15 barriers of small molecules on Ru, Rh, Ir and NiAl, derived from measurements (three are those of functionals that match molecular beams, one of them RPBE), the mean absolute error was 0.41 eV (46% of the mean size) in rev-vdW-DF2, 0.50 (55%) in r²SCAN+rVV10, 0.35 (39%) in optB88-vdW and 0.16 (18%) in RPBE. On average rev-vdW-DF2 put the 7 from the gas 0.56 eV (77%) too low, the 5 splittings on the surface 0.29 eV (31%) too low and the 3 recombinations 0.28 eV (22%) too high. In rev-vdW-DF2, 29 differences between them of over 0.2 eV (0.87 on average) were 58% off, and 86% had the right sign. So rev-vdW-DF2 missed our pass mark (0.2 eV and 25%, with differences under 50% off and 85% right in sign). RPBE met it. Trends between faces are barely tested. No measured case had a halogen, a precursor or a large ligand, or was on Mo or a silicide. In all 26 whole reactions that were checked against tabulated enthalpies (of metal halides, carbonyls and RuO₄), all four methods put the way from the gaseous precursor to the film too far uphill, by a mean 1.6 to 1.9 eV a molecule (47% to 57% of the mean size). Their spread doesn't show this error, and how it's shared among the steps is unknown."], "members": [{"member": "W(110)", "note": "WO2Cl2* has a pose 0.30 eV lower in rev-vdW-DF2 that counts as broken, though its W–Cl distance is only 3.27 Å, so its energy depends on where a bond is taken to end.", "rev-vdW-DF2": 1.12, "r²SCAN+rVV10": 1.21, "optB88-vdW": 1.12, "RPBE": 0.94}, {"member": "tetragonal WSi₂(112)", "note": "SiH3Cl* is taken as it lands from the gas, with no full bond from its Si to the slab. A form with one may be much lower, and may be the one in which it lands on another face.", "rev-vdW-DF2": 1.15, "r²SCAN+rVV10": 1.22, "optB88-vdW": 1.16, "RPBE": 1.2}], "agreement": {"margin": 0.05, "all methods but RPBE": {"on_each_member's_sign": {"agree": 2, "disagree": 0}, "on_each_pair's_order": {"agree": 0, "disagree": 0, "too_close_to_tell": 1}}, "all methods": {"on_each_member's_sign": {"agree": 2, "disagree": 0}, "on_each_pair's_order": {"agree": 0, "disagree": 0, "too_close_to_tell": 1}}, "r²SCAN+rVV10 against rev-vdW-DF2": {"on_each_member's_sign": {"agree": 2, "disagree": 0}, "on_each_pair's_order": {"agree": 0, "disagree": 0, "too_close_to_tell": 1}, "mean_difference": 0.08, "mean_absolute_difference_as_percent_of_the_mean_size": 7.0, "mean_absolute_difference_in_changes_between_members_as_percent_of_their_mean_size": null}, "optB88-vdW against rev-vdW-DF2": {"on_each_member's_sign": {"agree": 2, "disagree": 0}, "on_each_pair's_order": {"agree": 0, "disagree": 0, "too_close_to_tell": 1}, "mean_difference": 0.005, "mean_absolute_difference_as_percent_of_the_mean_size": 0.4, "mean_absolute_difference_in_changes_between_members_as_percent_of_their_mean_size": null}, "RPBE against rev-vdW-DF2": {"on_each_member's_sign": {"agree": 2, "disagree": 0}, "on_each_pair's_order": {"agree": 0, "disagree": 0, "too_close_to_tell": 1}, "mean_difference": -0.065, "mean_absolute_difference_as_percent_of_the_mean_size": 10.1, "mean_absolute_difference_in_changes_between_members_as_percent_of_their_mean_size": null}}}]}